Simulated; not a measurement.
{"formula": "C12H15ClN2OS", "space_group": "P-1", "property": "Bader charges", "method": {"name": "r²SCAN+rVV10, with Bader's analysis of the density", "program": "our DFT code", "known_error": "In our tests on over 100 crystals, our DFT code's and VASP's mean charges of an element differed by 0.01 e in the median, and by about 0.3 e at most, in perchlorates, where our DFT code's match a calculation with all the electrons."}, "notes": ["Sites are numbered by element in the order of the structure's list, and are given only where an element's atoms differ by 0.05 e or more.", "A Bader charge is not an oxidation state: in a salt it's usually smaller, and in an alloy it also counts how the atoms share the space.", "Our own script averages the atoms' charges, and gives any maximum of the density on a bond between two like atoms of a non-metal or metalloid to those atoms.", "The remaining notes are on the crystal's structure and ground state.", "In a crystal of molecules, the gap in r²SCAN+rVV10 was typically 35 to 45% narrower than by G₀W₀ in our tests."], "structure": {"cell": {"a": 5.968, "b": 9.247, "c": 11.843, "alpha": 102.22, "beta": 96.03, "gamma": 93.67}, "sites": [["C", "2i", 0.0138, 0.3997, 0.2713], ["C", "2i", 0.0242, 0.8051, 0.0478], ["C", "2i", 0.0252, 0.7102, 0.1419], ["C", "2i", 0.0666, 0.313, 0.1679], ["C", "2i", 0.0854, 0.7151, 0.9332], ["C", "2i", 0.1946, 0.5422, 0.7279], ["C", "2i", 0.1893, 0.92, 0.6013], ["C", "2i", 0.2956, 0.6569, 0.9296], ["C", "2i", 0.3224, 0.927, 0.181], ["C", "2i", 0.3506, 0.5697, 0.8274], ["C", "2i", 0.4343, 0.1488, 0.4186], ["C", "2i", 0.4719, 0.9698, 0.7687], ["H", "2i", 0.0372, 0.593, 0.1054], ["H", "2i", 0.0908, 1.0062, 0.6446], ["H", "2i", 0.1307, 0.2777, 0.8179], ["H", "2i", 0.1333, 0.4228, 0.3497], ["H", "2i", 0.1243, 0.8118, 0.6158], ["H", "2i", 0.1649, 0.9147, 0.5079], ["H", "2i", 0.1946, 0.0692, 0.0122], ["H", "2i", 0.2292, 0.2677, 0.1657], ["H", "2i", 0.2567, 0.1204, 0.3835], ["H", "2i", 0.3322, 0.0198, 0.8112], ["H", "2i", 0.4193, 0.6804, 1.0066], ["H", "2i", 0.4536, 0.1446, 0.5104], ["H", "2i", 0.5112, 0.5215, 0.8246], ["H", "2i", 0.4824, 0.2636, 0.411], ["H", "2i", 0.4874, 0.8625, 0.7943], ["O", "2i", 0.1914, 0.1459, 0.9637], ["N", "2i", 0.1968, 0.9318, 0.0882], ["N", "2i", 0.4273, 0.9566, 0.6443], ["S", "2i", 0.2652, 0.7815, 0.2511], ["Cl", "2i", 0.2629, 0.431, 0.6008]], "relaxed_in": "r²SCAN+rVV10", "starting_structure": "a measured one from the Crystallography Open Database"}, "values": {"mean_charges_e": {"C": 0.2, "H": 0.09, "O": -1.2, "N": -1.18, "S": 0.1, "Cl": -0.26}, "charges_of_unlike_sites_e": {"C1": 0.0, "C2": 0.94, "C3": -0.12, "C4": -0.03, "C5": -0.03, "C6": 0.03, "C7": 0.34, "C8": -0.04, "C9": 0.62, "C10": 0.0, "C11": 0.32, "C12": 0.37, "H1": 0.06, "H2": 0.02, "H3": 0.07, "H4": 0.08, "H5": 0.0, "H6": 0.04, "H7": 0.62, "H8": 0.07, "H9": 0.02, "H10": 0.11, "H11": 0.08, "H12": 0.06, "H13": 0.08, "H14": -0.01, "H15": 0.03, "N1": -1.26, "N2": -1.1}, "mean_basin_volumes_Å3": {"C": 9.3, "H": 6.3, "O": 16.0, "N": 12.8, "S": 27.8, "Cl": 33.2}}, "ground_state": {"method": "r²SCAN+rVV10", "program": "our DFT code", "energy_above_hull_meV_per_atom": 232, "magnetic_order": "none"}, "notes_on_the_results": {"notes": ["The basins leave out 2% of the cell, where the density is under 0.001 electrons per bohr³."]}, "run_times": {"this_property": ["Our DFT code, r²SCAN+rVV10 single point with Bader charges (64 atoms, 72 k-points): 30 s on 16 vCPUs (AMD EPYC)."]}}